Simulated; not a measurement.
{"formula": "K3Ba2AmO6", "space_group": "C2/m", "property": "electric field gradients and quadrupole couplings", "method": {"name": "r²SCAN", "program": "dft", "known_error": "In our tests on 74 crystals, none a known magnet or with a U, 83 quadrupole couplings lay typically 10% from the measured ones, but small ones can be far off, and in four salts with nearly degenerate d orbitals Fe's Mössbauer splittings were mostly 1.6 to 3 times too large."}, "notes": ["The gradients are for atoms at rest. Vzz is the tensor's principal value of largest size. A coupling is the size of eQVzz/h, for the isotope's tabulated quadrupole moment Q (Stone, IAEA, INDC(NDS)-0833, 2021). A site's number counts its element's sites in the structure's order.", "Spin–orbit coupling is left out, which can move the gradients at and beside Am. In our tests it moved some heavy elements' by next to nothing, and Bi's in Bi₂Se₃ by over half.", "The gradients are those of the magnetic state, whose order, uneven filling of the orbitals or slight distortion can give a site a gradient or an asymmetry that the structure's symmetry forbids. Where it makes a site's atoms differ, the largest is given. An NQR line leaves out the hyperfine field of that order, which would split it.", "The remaining notes are on the crystal's structure and ground state.", "Nearly all the compounds of Am from which the hull is built are copies of like elements' compounds, so a missing competing phase is likelier than usual.", "A partly filled 5f shell has several states in r²SCAN, and a calculation can end in one that is up to 0.1 eV per atom above the lowest, with another gap and another ranking of the magnetic orders. In our tests against measurement, r²SCAN bound trivalent americium too weakly, by about 0.8 eV for each Am atom, and tetravalent by 0.4. So it can make americium divalent where it really isn't.", "r²SCAN puts the filled 5f levels of americium too high and the empty ones too low, so the real gap may be much wider than r²SCAN's, as it was by 1.5 to 2 eV in our tests of three dioxides.", "With spin–orbit coupling a gap in r²SCAN is usually too narrow, so it needn't be nearer the real one than the gap without.", "r²SCAN can choose the wrong magnetic order, or give one to a crystal that really has none."], "caution": "The crystal's structure or ground state is in some doubt; see the notes after the results.", "values": {"sites": {"K1": {"Vzz_1e21_V_per_m2": -5.26, "asymmetry": 0.69, "Vzz_axis": "at 35° to its shortest bond (to O)", "isotope": "39K", "quadrupole_coupling_size_MHz": 7.67, "highest_NQR_line_MHz": 4.13}, "K2": {"Vzz_1e21_V_per_m2": -3.54, "asymmetry": 0.21, "Vzz_axis": "at 61° to its shortest bond (to O)", "isotope": "39K", "quadrupole_coupling_size_MHz": 5.16, "highest_NQR_line_MHz": 2.6}, "Ba": {"Vzz_1e21_V_per_m2": 18.3, "asymmetry": 0.13, "isotope": "137Ba", "quadrupole_coupling_size_MHz": 105, "highest_NQR_line_MHz": 52.4}, "Am": {"Vzz_1e21_V_per_m2": null}, "O1": {"Vzz_1e21_V_per_m2": 4.5, "asymmetry": 0.1, "isotope": "17O", "quadrupole_coupling_size_MHz": 2.79, "highest_NQR_line_MHz": 0.834}, "O2": {"Vzz_1e21_V_per_m2": 4.6, "asymmetry": 0.06, "isotope": "17O", "quadrupole_coupling_size_MHz": 2.85, "highest_NQR_line_MHz": 0.854}}}, "structure": {"cell": {"a": 6.543, "b": 11.375, "c": 6.544, "beta": 109.7}, "sites": [["K", "2a", 0, 0, 0], ["K", "4g", 0, 0.3426, 0], ["Ba", "4h", 0, 0.1674, 0.5], ["Am", "2d", 0, 0.5, 0.5], ["O", "4i", 0.2881, 0, 0.6928], ["O", "8j", 0.2033, 0.3626, 0.6987]], "relaxed_in": "r²SCAN", "starting_structure": "a guess, made by putting other elements into another crystal's structure, with its cell estimated from like compounds, by learned potentials and a fit to DFT's volumes"}, "ground_state": {"method": "r²SCAN", "program": "dft", "energy_above_hull_meV_per_atom": 0, "magnetic_order": "ferromagnetic", "kind_of_order_is_decided_in_this_method": false}, "notes_on_the_results": {"notes": ["In 10²¹ V/m², Vzz comes out as +13.8 (asymmetry 0.20) at Am. That isn't given as a value, since the f shell may be partly filled, and this calculation can't be relied on for which of its orbitals are filled.", "The remaining notes are on the crystal's structure and ground state.", "The ground state's moments on americium are the spins alone, without the orbital moments that spin–orbit coupling brings. The real moments on americium, and their order, may be quite different, or they may vanish.", "The magnetic order is undecided, since the lowest states are too close to rank with confidence.", "The gap depends on the order: in r²SCAN and on the same k-points, another state, with opposed spins and no net moment, has a gap that is 0.10 eV wider."]}, "run_times": {"this_property": ["r²SCAN single point with electric field gradients (12 atoms, 192 k-points, spin-polarised): 22 s on 16 vCPUs (Intel Xeon)."]}}